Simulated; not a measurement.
{"formula": "YMgInTe3", "space_group": "Cmcm", "property": "infrared spectrum", "method": {"name": "r²SCAN+rVV10, from the harmonic vibrations at Γ and the Born charges, with the response to a field in r²SCAN", "program": "dft", "known_error": "In our tests of r²SCAN on 200 measured infrared and Raman lines of 41 crystals, half of the frequencies were within 1.6% and nine in ten within 7%, soft ones worst, but no intensity was compared with a measurement."}, "notes": ["By symmetry, the optical modes are 5Ag + 4B1g + B2g + 5B3g, seen in Raman spectra alone; 6B1u + 6B2u + 4B3u, seen in infrared spectra alone; and 2Au, seen in neither.", "Only a few kinds of bond are examined in naming a mode's motion, so it may also stretch others.", "The lines are at their harmonic, transverse frequencies. Stability away from Γ wasn't calculated. Intensities are areas, averaged over directions and for a mole of the formula as it's written. A relative one has the largest as 100, and is null where symmetry forbids the line. Brackets give the direction of the field that is absorbed. Only the main shares of the kinetic energy are given.", "The values leave out spin–orbit coupling.", "The remaining notes are on the crystal's structure and ground state.", "The gap in r²SCAN+rVV10 is typically 20 to 30% too narrow, by our tests."], "caution": "Some of these results are doubtful; see the notes after them.", "values": {"infrared_active_lines": 16, "strongest_line_cm-1": 126, "its_intensity_km_per_mol": 391, "total_intensity_km_per_mol": 1551, "highest_polar_longitudinal_frequency_cm-1": 292, "lines": [{"frequency_cm-1": 5, "symmetry": "B1u (∥ c)", "relative_intensity": 9, "raman_active": false, "kinetic_energy": "In 72%, Te 18%"}, {"frequency_cm-1": 21, "symmetry": "B1g", "relative_intensity": null, "raman_active": true, "kinetic_energy": "In 97%"}, {"frequency_cm-1": 25, "symmetry": "B3u (∥ a)", "relative_intensity": 24, "raman_active": false, "kinetic_energy": "In 79%, Te 17%"}, {"frequency_cm-1": 33, "symmetry": "B3g", "relative_intensity": null, "raman_active": true, "kinetic_energy": "In 93%"}, {"frequency_cm-1": 39, "symmetry": "B1u (∥ c)", "relative_intensity": 11, "raman_active": false, "kinetic_energy": "Te 73%, Y 19%"}, {"frequency_cm-1": 39, "symmetry": "Ag", "relative_intensity": null, "raman_active": true, "kinetic_energy": "In 59%, Te 35%"}, {"frequency_cm-1": 48, "symmetry": "Au", "relative_intensity": null, "raman_active": false, "kinetic_energy": "Te 78%, Y 22%"}, {"frequency_cm-1": 55, "symmetry": "B2u (∥ b)", "relative_intensity": 22, "raman_active": false, "kinetic_energy": "In 51%, Te 40%"}, {"frequency_cm-1": 67, "symmetry": "B2u (∥ b)", "relative_intensity": 6, "raman_active": false, "kinetic_energy": "Te 64%, In 28%"}, {"frequency_cm-1": 67, "symmetry": "B3g", "relative_intensity": null, "raman_active": true, "kinetic_energy": "Te 87%"}, {"frequency_cm-1": 68, "symmetry": "Ag", "relative_intensity": null, "raman_active": true, "kinetic_energy": "Te 55%, In 41%"}, {"frequency_cm-1": 69, "symmetry": "B1g", "relative_intensity": null, "raman_active": true, "kinetic_energy": "Te 87%"}, {"frequency_cm-1": 78, "symmetry": "B3u (∥ a)", "relative_intensity": 0, "raman_active": false, "kinetic_energy": "Te 88%"}, {"frequency_cm-1": 88, "symmetry": "B1g", "relative_intensity": null, "raman_active": true, "kinetic_energy": "Te 99%"}, {"frequency_cm-1": 88, "symmetry": "B2g", "relative_intensity": null, "raman_active": true, "kinetic_energy": "Te 100%"}, {"frequency_cm-1": 91, "symmetry": "B1u (∥ c)", "relative_intensity": 2, "raman_active": false, "kinetic_energy": "Te 82%, Y 15%"}, {"frequency_cm-1": 99, "symmetry": "B3g", "relative_intensity": null, "raman_active": true, "kinetic_energy": "Te 98%"}, {"frequency_cm-1": 103, "symmetry": "Ag", "relative_intensity": null, "raman_active": true, "kinetic_energy": "Te 100%"}, {"frequency_cm-1": 111, "symmetry": "B2u (∥ b)", "relative_intensity": 2, "raman_active": false, "kinetic_energy": "Te 98%"}, {"frequency_cm-1": 121, "symmetry": "Ag", "relative_intensity": null, "raman_active": true, "kinetic_energy": "Te 99%"}, {"frequency_cm-1": 122, "symmetry": "B3g", "relative_intensity": null, "raman_active": true, "kinetic_energy": "Te 99%"}, {"frequency_cm-1": 126, "symmetry": "B3u (∥ a)", "relative_intensity": 100, "raman_active": false, "kinetic_energy": "Y 78%, Te 22%"}, {"frequency_cm-1": 127, "symmetry": "Au", "relative_intensity": null, "raman_active": false, "kinetic_energy": "Y 78%, Te 22%"}, {"frequency_cm-1": 133, "symmetry": "B1u (∥ c)", "relative_intensity": 76, "raman_active": false, "kinetic_energy": "Y 63%, Te 36%"}, {"frequency_cm-1": 134, "symmetry": "B2u (∥ b)", "relative_intensity": 9, "raman_active": false, "kinetic_energy": "Y 89%"}, {"frequency_cm-1": 151, "symmetry": "B1u (∥ c)", "relative_intensity": 10, "raman_active": false, "kinetic_energy": "Y 77%, Te 20%"}, {"frequency_cm-1": 167, "symmetry": "B2u (∥ b)", "relative_intensity": 15, "raman_active": false, "kinetic_energy": "Y 81%, Te 19%"}, {"frequency_cm-1": 231, "symmetry": "B1g", "relative_intensity": null, "raman_active": true, "kinetic_energy": "Mg 88%", "motion": "stretches Mg–Te"}, {"frequency_cm-1": 232, "symmetry": "B3u (∥ a)", "relative_intensity": 39, "raman_active": false, "kinetic_energy": "Mg 88%", "motion": "stretches Mg–Te"}, {"frequency_cm-1": 250, "symmetry": "Ag", "relative_intensity": null, "raman_active": true, "kinetic_energy": "Mg 88%", "motion": "stretches Mg–Te"}, {"frequency_cm-1": 264, "symmetry": "B2u (∥ b)", "relative_intensity": 44, "raman_active": false, "kinetic_energy": "Mg 82%", "motion": "stretches Mg–Te"}, {"frequency_cm-1": 285, "symmetry": "B1u (∥ c)", "relative_intensity": 29, "raman_active": false, "kinetic_energy": "Mg 88%", "motion": "stretches Mg–Te"}, {"frequency_cm-1": 289, "symmetry": "B3g", "relative_intensity": null, "raman_active": true, "kinetic_energy": "Mg 90%", "motion": "stretches Mg–Te"}]}, "structure": {"cell": {"a": 4.444, "b": 14.933, "c": 11.675}, "sites": [["Y", "4a", 0, 0, 0], ["Mg", "4c", 0, 0.4628, 0.25], ["In", "4c", 0, 0.7542, 0.25], ["Te", "4c", 0, 0.0774, 0.25], ["Te", "8f", 0, 0.3616, 0.0539]], "relaxed_in": "r²SCAN+rVV10", "starting_structure": "a calculated one from the Open Quantum Materials Database"}, "ground_state": {"method": "r²SCAN+rVV10", "program": "dft", "energy_above_hull_meV_per_atom": 65, "magnetic_order": "none"}, "notes_on_the_results": {"notes": ["The Born charges, as means over directions and each element's atoms, are 3.72 for Y, 1.79 for Mg, 2.56 for In and −2.69 for Te. A line's dipole needn't follow from the mean Born charges, since their principal values run from 2.80 to 4.41 for Y and from −3.30 to −1.85 for Te.", "The polar mode at 5 cm⁻¹ is so soft that a small error in the forces would move it far.", "The lowest vibration at Γ, at 5 cm⁻¹, is too near zero to tell whether the crystal would distort."]}, "run_times": {"this_property": ["r²SCAN+rVV10 finite-difference Γ-point phonons with their ground state (12 atoms, 48 k-points): 95 s on 16 vCPUs (Intel Xeon).", "r²SCAN DFPT permittivity and Born charges with their ground state (12 atoms, 48 k-points, further k-points of its own for the field's response): 48 s on 16 vCPUs (AMD EPYC).", "Together these used 38 vCPU-minutes."]}}